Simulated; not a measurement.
{"material": "amorphous As₃₂Sb₁₆Se₅₂", "family": "chalcogenide glasses", "design": {"Ge": 0, "As": 32, "Sb": 16, "Si": 0, "Ga": 0, "chalcogens": {"Se": 100}}, "nominal_atomic_percent": {"As": 32, "Sb": 16, "Se": 52.0}, "method": "One small cell of this glass, which a learned potential quenched from the melt. r²SCAN-D3 in the DFT code relaxed the atoms without spin, in a cell whose volume the potential had set, and HSE06 was run on the result. A gap lies between a cell's highest filled and lowest empty levels at Γ. The gap without tail states leaves about four orbitals per hundred atoms out of each band. The formation energy is from the elements' crystals, with no correction. The quench is many orders of magnitude faster than any real melt's, and the glass has no hydrogen or pores, so a deposited film may be denser or lighter. This composition may crystallise or unmix when it is really melted. In tests r²SCAN-D3 lowered the potential's resting cells by 20 to 75 meV/atom, so the potential's structures are approximate. No glass with Sb and without Ge was compared with measurements. In such selenides this potential has given Sb four Se at 2.72 Å, where measured Ge–Ga–Sb–Se glasses have three at 2.58 Å, so this network may be its artefact.", "check_against_measurements": "None of these values has been checked against measurements.", "atoms_in_the_cell": {"As": 26, "Sb": 12, "Se": 42}, "shows_crystalline_order": false, "formation_energy_ev_per_atom": -0.066, "r2scan_gap_ev": 0.919, "r2scan_gap_without_tail_states_ev": 1.607, "hse06_gap_ev": 1.272, "hse06_gap_without_tail_states_ev": 2.033, "relaxation": {"converged": true, "steps": 12, "energy_change_ev": -1.675, "largest_force_left_ev_per_angstrom": 0.053}, "structure_from_the_learned_potential": {"cubic_cell_side_angstrom": 13.456, "positions_angstrom": {"As": [[11.135, 3.414, 9.337], [9.669, 12.561, 7.532], [11.782, 0.419, 7.223], [7.157, 0.855, 6.472], [8.05, 10.161, 4.996], [5.799, 10.153, 1.615], [8.734, 6.65, 5.229], [6.017, 12.503, 2.646], [10.957, 0.065, 4.079], [12.726, 11.698, 6.497], [1.273, 8.248, 0.098], [12.178, 6.723, 3.634], [5.15, 7.747, 12.194], [1.892, 10.541, 12.66], [9.763, 0.658, 0.647], [2.896, 11.931, 4.595], [8.504, 11.035, 12.732], [10.944, 7.677, 5.649], [0.799, 5.392, 8.29], [6.668, 3.815, 4.642], [8.451, 2.038, 4.658], [10.604, 4.862, 0.857], [9.671, 5.381, 12.043], [3.679, 1.769, 3.279], [11.58, 2.263, 2.91], [8.756, 4.887, 7.055]], "Sb": [[8.845, 9.322, 9.762], [1.028, 2.085, 9.686], [4.605, 6.52, 2.171], [12.73, 9.59, 1.322], [1.651, 11.912, 7.791], [4.213, 13.378, 11.439], [2.974, 4.893, 5.328], [6.274, 2.551, 9.909], [1.703, 3.064, 1.916], [7.227, 4.853, 13.001], [4.153, 7.145, 8.515], [0.413, 8.709, 9.8]], "Se": [[10.605, 7.127, 1.819], [10.514, 5.659, 8.544], [4.417, 0.964, 9.057], [2.186, 1.291, 12.212], [9.985, 12.309, 2.243], [10.027, 12.814, 12.1], [0.188, 2.723, 3.995], [2.55, 10.119, 6.161], [8.324, 1.094, 8.61], [10.444, 9.813, 4.673], [2.166, 5.528, 2.841], [5.323, 11.973, 4.874], [7.598, 8.315, 6.528], [3.995, 13.42, 1.688], [5.51, 2.653, 6.403], [7.065, 7.37, 0.22], [3.003, 8.948, 10.034], [3.812, 5.958, 13.027], [0.061, 10.905, 11.158], [9.608, 3.135, 11.237], [10.663, 11.123, 9.156], [0.525, 3.254, 7.256], [5.553, 3.102, 2.577], [12.981, 3.92, 10.792], [10.126, 3.359, 5.781], [6.278, 1.368, 12.195], [3.801, 9.054, 2.398], [13.095, 12.386, 4.212], [8.482, 4.155, 1.728], [7.522, 9.049, 2.915], [2.943, 4.973, 9.332], [5.004, 6.423, 5.042], [12.487, 0.353, 9.526], [7.098, 10.97, 10.752], [1.423, 6.744, 6.347], [0.187, 8.631, 3.541], [0.019, 7.163, 11.868], [6.15, 6.772, 10.223], [12.088, 1.407, 0.737], [0.922, 11.6, 1.157], [2.503, 0.274, 6.184], [9.921, 9.16, 12.114]]}}, "structure_relaxed_by_dft": {"cubic_cell_side_angstrom": 13.456, "positions_angstrom": {"As": [[11.306, 3.427, 9.414], [9.83, 12.523, 7.571], [11.969, 0.264, 7.28], [7.341, 0.903, 6.425], [7.927, 10.289, 4.976], [5.671, 10.093, 1.503], [8.595, 6.74, 5.615], [5.929, 12.468, 2.312], [11.011, 0.166, 4.158], [12.675, 11.467, 6.484], [0.793, 8.064, 0.411], [12.053, 6.74, 3.867], [4.982, 7.677, 12.047], [1.933, 10.126, 13.019], [9.523, 0.71, 0.691], [2.935, 12.139, 4.565], [8.43, 10.983, 12.784], [10.831, 7.78, 5.803], [0.754, 5.47, 8.268], [6.825, 3.863, 4.488], [8.715, 2.13, 4.716], [10.838, 5.076, 0.908], [9.817, 5.62, 12.102], [3.799, 1.865, 2.877], [11.777, 2.215, 2.795], [8.823, 5.006, 7.427]], "Sb": [[8.78, 9.169, 9.835], [1.222, 2.119, 9.491], [4.597, 6.494, 2.003], [12.438, 9.714, 1.509], [1.661, 11.824, 7.714], [4.146, 13.403, 11.664], [2.832, 4.765, 5.37], [6.332, 2.248, 9.836], [1.909, 3.232, 1.455], [7.407, 4.936, 13.038], [4.076, 7.2, 8.295], [0.208, 8.745, 9.971]], "Se": [[10.577, 7.224, 1.993], [10.801, 5.714, 8.631], [4.548, 0.602, 9.085], [2.0, 1.242, 12.071], [9.721, 12.486, 2.507], [9.808, 12.854, 12.117], [0.648, 1.964, 3.324], [2.862, 10.238, 6.032], [8.621, 1.189, 8.511], [10.26, 9.812, 4.65], [2.146, 5.506, 2.845], [5.368, 12.45, 4.618], [7.394, 8.607, 6.633], [3.881, 13.409, 1.377], [5.766, 2.778, 6.37], [6.854, 7.447, 0.168], [2.824, 8.91, 9.864], [3.628, 5.929, 13.023], [0.208, 10.82, 11.456], [9.701, 3.345, 11.306], [10.5, 11.152, 9.382], [0.113, 3.433, 7.217], [5.842, 2.985, 2.374], [13.211, 3.834, 10.832], [10.133, 3.653, 5.87], [6.098, 1.617, 12.306], [3.744, 9.002, 2.422], [13.09, 12.298, 4.264], [8.745, 4.156, 1.696], [7.559, 9.304, 2.786], [3.06, 4.888, 8.916], [5.03, 6.009, 5.262], [12.832, 0.235, 9.525], [6.96, 10.702, 10.861], [1.417, 6.777, 6.3], [0.0, 8.705, 3.725], [13.346, 7.062, 11.913], [6.041, 6.656, 10.114], [11.845, 1.247, 0.626], [0.999, 11.396, 1.368], [2.443, 0.363, 6.241], [9.939, 9.171, 12.195]]}}, "run_times": ["a learned potential's quench at 0.5 K/ps in LAMMPS, 4 melts to a run, 4 runs (400 atoms): 4,442 to 5,007 s each on 4 vCPUs (Intel Xeon).", "a learned potential's quench of 6 small cells in LAMMPS (79 atoms): 240 s on 4 vCPUs (AMD EPYC).", "r²SCAN-D3 relaxation, 6 runs (79 to 83 atoms): 105 to 339 s each on 16 vCPUs (AMD EPYC, Intel Xeon).", "r²SCAN-D3 single point, 6 runs (79 to 83 atoms): 8 to 23 s each on 16 vCPUs (AMD EPYC, Intel Xeon).", "HSE06 single point, 6 runs (79 to 83 atoms): 28 to 52 s each on 16 vCPUs (AMD EPYC)."]}